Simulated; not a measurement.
{"formula": "Ba5Sb2OS", "space_group": "P4/mmm", "property": "refractive index and optical absorption", "method": {"name": "r²SCAN+rVV10 by independent particles, moved to HSE06's gap, without excitons, local fields, phonons or spin–orbit coupling", "program": "dft", "known_error": "In our tests on 54 crystals with direct gaps over 1.2 eV, it missed the refractive index measured below the gap by 3% on average, while Abbe numbers were about a quarter too high, and absorption near the edge was often only half the measured."}, "notes": ["If p, d or f levels of Sb form a band edge, spin–orbit coupling mixes them, which can shrink the spread between polarisations.", "The onsets share the error of HSE06's gap. In our tests on 150 semiconductors to which it gave 1 to 4 eV, HSE06 missed the measured gap by 0.3 eV on average, and was up to about 1 eV too narrow in ionic ones.", "The remaining notes are on the crystal's structure and ground state.", "Without spin–orbit coupling, a narrow gap in r²SCAN+rVV10 of a compound of Sb, Te, Hg or Tl can be too wide as well as too narrow.", "With spin–orbit coupling a gap in r²SCAN+rVV10 is usually too narrow, so it needn't be nearer the real one than the gap without."], "caution": "Some of these results are doubtful; see the notes after them.", "values": {"refractive_index_at_long_wavelengths": 2.67, "electronic_permittivity": 7.15, "refractive_index_at_589_nm": 3.21, "refractive_index_at_589_nm_by_polarisation": {"across c": 3.15, "along c": 3.32}, "birefringence_at_long_wavelengths": 0.0, "birefringence_at_589_nm": 0.172, "abbe_number": null, "onset_of_direct_absorption_at_1_per_μm_eV": 1.18, "onset_above_band_gap_eV": 0.03, "onset_of_direct_absorption_at_10_per_μm_eV": 1.98, "direct_absorption_at_589_nm_per_μm": 12, "efficiency_of_an_ideal_solar_cell_0.5_μm_thick_by_direct_absorption_percent": 30.8}, "structure": {"cell": {"a": 5.138, "c": 12.299}, "sites": [["Ba", "1a", 0, 0, 0], ["Ba", "2e", 0, 0.5, 0.5], ["Ba", "2h", 0.5, 0.5, 0.2454], ["Sb", "2g", 0, 0, 0.2904], ["O", "1d", 0.5, 0.5, 0.5], ["S", "1c", 0.5, 0.5, 0]], "relaxed_in": "r²SCAN+rVV10", "starting_structure": "a calculated one from the Alexandria database"}, "ground_state": {"method": "r²SCAN+rVV10", "program": "dft", "energy_above_hull_meV_per_atom": 69, "magnetic_order": "none"}, "notes_on_the_results": {"notes": ["Every transition is moved up by 0.30 eV, which makes the least direct gap 1.15 eV, as in HSE06. That is also its band gap.", "The transition across r²SCAN+rVV10's least direct gap, at Γ, is allowed: its Kane energy 2|p|²/m is 1.97 eV, as a mean over polarisations (3.0 across c and 0.00 along c). That is summed over the 2 transitions within about 0.03 eV of the lowest.", "Some polarisation reaches 1 per μm at 1.17 eV, and at 1.86 eV all of them do, a spread of 0.69 eV. By axis, it is first reached at 1.17 eV across c and 1.86 eV along c.", "Up to 8 eV, the mean ε₂, smoothed by 0.1 eV, has peaks of 6.3 at 2.7 eV, 7.4 at 4.2 eV and 7.6 at 5.2 eV.", "Light of 589 nm lies above the direct gap, so the index there is the real part of a complex one, which we haven't tested and which can change fast with the wavelength. The mean index doesn't rise from 656 nm to 486, where it is 3.22 and 3.01, so it has no Abbe number.", "Sunlight (AM1.5G) offers 42.4 mA/cm² above the band gap of 1.15 eV, of which a film 500 nm thick on a mirror, with no reflection at its front, absorbs 39.2. With only the radiative loss of a perfect absorber with that gap, a film's efficiency would be 30.8%.", "Spin–orbit coupling, which is left out, narrows the least direct gap by 0.21 eV, and may move the onsets by as much."]}, "run_times": {"this_property": ["HSE06 single point with band energies (9 atoms, 64 k-points, bands at 2 k-points): 25 s on 16 vCPUs (AMD EPYC).", "r²SCAN+rVV10 single point with independent-particle optics, 2 runs (9 atoms, 100 k-points): 24 s (1 k-point for the optics, 41 empty bands) and 8.1 min (81 empty bands, k·p interpolation between the k-points) on 4 vCPUs (AMD EPYC).", "Together these used 41 vCPU-minutes."]}}